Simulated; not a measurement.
{"molecule": "GeH3Ph", "what": "The cross section and rate for the ionisation of phenylgermane by electrons, with its polarisability, in the gas", "formula": "C6H8Ge", "ligands": {"Ph": "phenyl"}, "about": "Each species is calculated as one molecule in vacuum, in its lowest form found. Molecules are chosen to fill series, and some have never been made.", "series": ["The ions of MH3Ph, in the gas", "The ions of GePhX3, in the gas", "The ions of GeH3X, in the gas"], "method": {"structure": "The lowest form found of the neutral, a singlet, from starts that the learned potential OrbMol-v2 proposed. It was relaxed in ωB97X-D3(BJ), in PySCF.", "cross_section": "The binary-encounter-Bethe (BEB) model of Kim and Rudd (Phys. Rev. A 50, 3954), a formula with no fitted constant, on the binding and kinetic energies of Hartree–Fock orbitals from PySCF 2.15.1. Those are in def2-TZVP. The level with the largest share (99%) of the orbital that ωB97X-D3(BJ)'s ion lacks is moved to ωB97M-V's vertical ionisation energy, as is any that lies above that, and the others keep Hartree–Fock's energies, which are often too deep. The rates depend strongly on those levels, so they're rougher than the peak. It's the total over all the ions that a collision gives, but leaves out excitation followed by autoionisation. Orbitals of like energies are listed together. Atoms beyond Ne have that basis uncontracted, and SBKJC core potentials, after Huo and Kim (Chem. Phys. Lett. 319, 576). Ionisation from those cores is left out.", "on_G₀W₀'s_levels": "The same sum, on ωB97X-D3(BJ)'s orbitals in that basis, with their binding energies from PySCF's G₀W₀ (density-fitted, by analytic continuation), and with no level moved. Each estimates a band of the photoelectron spectrum, without spin–orbit coupling, though beyond about 20 eV a real band often breaks up into satellites. Levels that DFT puts deeper than 40 eV only keep DFT's energies, and are marked so. A level's make-up is Löwdin's, in the free atoms' orbitals.", "dipole_and_polarisability": "ωB97M-V without its VV10 term, in PySCF, with all electrons in x2c-TZVPPall and diffuse functions. The polarisability is the electronic part alone, from the dipole in small static fields."}, "checks_against_measurements": ["On 13 measured peak cross sections of main-group molecules (etchants, CO2 and halides of Si, Ga, Ge and Sn), BEB on Hartree–Fock's levels is off by a mean of 1.54 Å² (20.6%), and it misses the limits that were set beforehand (20% in values, 50% in their differences, and 85% of those with the right sign). Its mean signed error is -9.8%, and its largest is 3.71 Å². Its differences between related molecules are 38% off, and 10 of the 11 that are clearly not zero have the right sign. On those 13, BEB on G₀W₀'s levels is off by 22.7%, and misses the limits too. On 7 more (alcohols, oxides of nitrogen and C2H2), which are too few to judge, the two are off by 12.5% and 20.6%, or 16.1% and 19.5% with a rough value for SiMe4.", "The rates, and the cross sections away from the peak, aren't checked.", "On 240 measured photoelectron bands up to 20 eV, of 50 small closed-shell molecules with no metal (matched in order), G₀W₀ is off by a mean of 0.24 eV (1.6%) and at most 1.0 eV, which passes the limit of 3% that was set beforehand. On 58 measured first bands of closed shells, many with heavy atoms, G₀W₀ is off by a mean of 0.15 eV (1.3%) and at most 0.5 eV, which passes the limit of 3% that was set beforehand. Radicals' aren't checked.", "On 16 measured polarisabilities (of hydrides, halides, three metallocenes and OsO4), ωB97M-V is off by a mean of 0.31 Å³ (3.6%), which passes the limit of 6% that was set beforehand, as do its trends. It had no case like this one, so this counts as unchecked."], "vertical_ionisation_energy_eV": {"ωB97M-V": 9.15, "PBE0-D3(BJ)": 9.06, "r²SCAN-D4": 8.99, "B2GP-PLYP-D3(BJ)": 9.21, "CCSD(T)": 9.3}, "Hartree–Fock_orbitals_[binding_eV,kinetic_eV,electrons]": [[9.2, 27.7, 4, "moved to the ionisation energy"], [11.9, 32.1, 2], [12.7, 15.2, 4], [13.5, 37.1, 2], [13.9, 22.0, 2], [14.9, 32.7, 2], [16.0, 32.1, 2], [17.0, 33.0, 2], [17.0, 39.0, 2], [18.7, 25.0, 2], [20.2, 17.7, 2], [22.5, 37.1, 4], [27.6, 41.9, 4], [31.3, 39.0, 2], [305.9, 435.9, 12]], "BEB_cross_section_Å²": {"10 eV": 0.303, "12 eV": 1.04, "15 eV": 2.91, "20 eV": 6.56, "30 eV": 11.9, "50 eV": 16.1, "70 eV": 16.8, "100 eV": 16.1, "200 eV": 12.5, "500 eV": 7.24, "1000 eV": 4.36}, "its_peak": {"eV": 70, "Å²": 16.8}, "BEB_rate_coefficient_for_Maxwellian_electrons_m³_per_s": {"kT = 2 eV": {"value": 5.6e-16, "with_the_methods'_highest_and_lowest_ionisation_energies": [5.2e-16, 6.1e-16]}, "kT = 3 eV": {"value": 4.1e-15, "with_the_methods'_highest_and_lowest_ionisation_energies": [3.9e-15, 4.3e-15]}, "kT = 5 eV": {"value": 2.5e-14, "with_the_methods'_highest_and_lowest_ionisation_energies": [2.4e-14, 2.5e-14]}, "kT = 10 eV": {"value": 1.2e-13, "with_the_methods'_highest_and_lowest_ionisation_energies": [1.2e-13, 1.2e-13]}}, "on_G₀W₀'s_levels": {"G₀W₀_levels_[binding_eV,kinetic_eV,electrons,make-up]": [[9.3, 29.7, 4, "95% C 2p"], [10.9, 33.2, 2, "59% C 2p, 20% Ge 4p"], [12.1, 16.1, 4, "52% H 1s, 36% Ge 4p"], [12.4, 36.3, 2, "65% C 2p, 32% H 1s"], [12.8, 23.8, 2, "88% C 2p"], [13.6, 33.2, 2, "64% C 2p, 25% H 1s"], [14.6, 33.0, 2, "71% C 2p, 25% H 1s"], [15.2, 38.5, 2, "87% C 2p"], [15.5, 34.9, 2, "50% C 2p, 32% H 1s"], [17.0, 25.7, 2, "49% C 2p, 31% H 1s"], [18.3, 20.8, 2, "35% C 2p, 29% H 1s"], [19.7, 32.6, 2, "44% C 2p, 25% C 2s"], [19.7, 39.2, 2, "51% C 2p, 30% C 2s"], [23.5, 42.5, 4, "60% C 2s, 27% C 2p"], [26.4, 39.6, 2, "72% C 2s"], [279.8, 435.4, 12, "99% C 1s", "DFT's"]], "BEB_cross_section_Å²": {"10 eV": 0.229, "12 eV": 1.02, "15 eV": 3.37, "20 eV": 7.64, "30 eV": 13.7, "50 eV": 18.1, "70 eV": 18.7, "100 eV": 17.9, "200 eV": 13.8, "500 eV": 7.92, "1000 eV": 4.76}, "its_peak": {"eV": 68, "Å²": 18.7}, "BEB_rate_coefficient_for_Maxwellian_electrons_m³_per_s": {"kT = 2 eV": 5.9e-16, "kT = 3 eV": 4.5e-15, "kT = 5 eV": 2.8e-14, "kT = 10 eV": 1.4e-13}, "agreement": "Its first level, at 9.26 eV, is 1% above ωB97M-V's vertical ionisation energy. Its peak is 11% above that on Hartree–Fock's levels, and its rate at kT = 3 eV is 11% above theirs."}, "in_ωB97M-V": {"dipole_moment_D": 0.73, "mean_polarisability_Å³": 15.2}, "atoms_in_ωB97X-D3(BJ)_Å": "Ge 0.000 0.000 0.000; H 1.354 0.248 0.685; H -0.252 1.095 -1.049; H 0.060 -1.368 -0.700; C -1.423 -0.829 2.410; C -2.456 -0.808 3.348; C -3.522 0.082 3.193; C -3.549 0.949 2.099; C -2.512 0.924 1.163; C -1.437 0.036 1.306; H -0.594 -1.532 2.545; H -2.431 -1.488 4.204; H -4.333 0.100 3.927; H -4.380 1.648 1.974; H -2.543 1.609 0.310", "run_times": ["ωB97X-D3(BJ) relaxations of a neutral species, with its vibrations, and its single points in four functionals and with spin–orbit coupling, and its ions at that structure, its Hartree–Fock orbitals and its dipole in small fields, in PySCF (15 atoms): 520 s on 8 vCPUs (AMD EPYC).", "ωB97X-D3(BJ) single points of a neutral and its cation, with the neutral's Hartree–Fock orbitals and G0W0 levels, in PySCF (15 atoms): 93 s on 8 vCPUs (AMD EPYC)."]}